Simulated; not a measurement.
{"formula": "C12H11CdN9O3", "space_group": "C2", "property": "electric field gradients and quadrupole couplings", "method": {"name": "r²SCAN+rVV10", "program": "dft", "known_error": "In our tests on 74 crystals, 83 quadrupole couplings of various elements lay typically 10% from the measured ones, and within 25% four times in five, though small ones can be far off."}, "notes": ["The gradients are for atoms at rest. Vzz is the tensor's principal value of largest size. A coupling is the size of eQVzz/h, for the isotope's tabulated quadrupole moment Q (Stone, IAEA, INDC(NDS)-0833, 2021). A site's number counts its element's sites in the structure's order.", "Our tests had no ²H, and no ¹⁴N in a molecule. Where water or a CH₃, NH₃ or NH₄ group turns, a measured coupling is an average, and can be far smaller.", "The remaining notes are on the crystal's structure and ground state.", "The gap in r²SCAN+rVV10 is typically 20 to 30% too narrow, by our tests."], "caution": "Some of these results are doubtful; see the notes after them.", "structure": {"cell": {"a": 24.879, "b": 8.32, "c": 7.912, "beta": 105.01}, "sites": [["Cd", "4c", 0.1324, 0.0049, 0.2117], ["C", "4c", -0.0007, 0.6387, 0.2492], ["C", "4c", 0.0224, 0.4889, 0.2303], ["C", "4c", 0.0292, 0.7771, 0.231], ["C", "4c", 0.0538, 0.6534, 0.7095], ["C", "4c", 0.0672, 0.1322, 0.8167], ["C", "4c", 0.0731, 0.1311, 0.5305], ["C", "4c", 0.0736, 0.4832, 0.1909], ["C", "4c", 0.1003, 0.6263, 0.1746], ["C", "4c", 0.1292, 0.573, 0.6569], ["C", "4c", 0.1715, 0.4582, 0.6334], ["C", "4c", 0.2168, 0.3026, 0.1647], ["C", "4c", 0.2211, 0.8827, 0.9847], ["O", "4c", 0.0841, 0.5179, 0.7047], ["O", "4c", 0.1941, 0.8911, 0.4613], ["O", "4c", 0.2468, 0.1586, 0.6361], ["N", "4c", 0.0498, 0.1631, 0.6531], ["N", "4c", 0.078, 0.7807, 0.6698], ["N", "4c", 0.0764, 0.1161, 0.9686], ["N", "4c", 0.0786, 0.7701, 0.1958], ["N", "4c", 0.0898, 0.1137, 0.4065], ["N", "4c", 0.127, 0.7279, 0.6361], ["N", "4c", 0.1852, 0.869, 0.0537], ["N", "4c", 0.1947, 0.2156, 0.2411], ["N", "4c", 0.2383, 0.4116, 0.0855], ["H", "4c", 0.001, 0.3792, 0.2475], ["H", "4c", 0.0131, 0.8955, 0.2477], ["H", "4c", 0.0923, 0.3692, 0.1733], ["H", "4c", 0.1404, 0.6288, 0.1446], ["H", "4c", 0.1561, 0.3867, 0.5148], ["H", "4c", 0.1711, 0.8398, 0.5311], ["H", "4c", 0.1821, 0.3741, 0.7425], ["H", "4c", 0.2088, 0.5223, 0.6241], ["H", "4c", 0.217, 0.8041, 0.4298], ["H", "4c", 0.2277, 0.0691, 0.5648], ["H", "4c", 0.2417, 0.6155, 0.2467]], "relaxed_in": "r²SCAN+rVV10", "starting_structure": "a measured one from the Crystallography Open Database"}, "values": {"sites": {"Cd": {"Vzz_1e21_V_per_m2": 1.12, "asymmetry": 0.48}, "C1": {"Vzz_1e21_V_per_m2": 2.02, "asymmetry": 0.93}, "C2": {"Vzz_1e21_V_per_m2": 3.95, "asymmetry": 0.19}, "C3": {"Vzz_1e21_V_per_m2": 3.23, "asymmetry": 0.67}, "C4": {"Vzz_1e21_V_per_m2": -3.09, "asymmetry": 0.72}, "C5": {"Vzz_1e21_V_per_m2": -2.81, "asymmetry": 0.21}, "C6": {"Vzz_1e21_V_per_m2": -2.78, "asymmetry": 0.16}, "C7": {"Vzz_1e21_V_per_m2": 3.3, "asymmetry": 0.1}, "C8": {"Vzz_1e21_V_per_m2": 3.18, "asymmetry": 0.78}, "C9": {"Vzz_1e21_V_per_m2": -3.72, "asymmetry": 0.25}, "C10": {"Vzz_1e21_V_per_m2": 1.55, "asymmetry": 0.18}, "C11": {"Vzz_1e21_V_per_m2": -2.74, "asymmetry": 0.12}, "C12": {"Vzz_1e21_V_per_m2": -2.78, "asymmetry": 0.27}, "O1": {"Vzz_1e21_V_per_m2": 12.9, "asymmetry": 0.05, "isotope": "17O", "quadrupole_coupling_size_MHz": 7.98, "highest_NQR_line_MHz": 2.39}, "O2": {"Vzz_1e21_V_per_m2": -11.0, "asymmetry": 0.87, "isotope": "17O", "quadrupole_coupling_size_MHz": 6.79, "highest_NQR_line_MHz": 1.83}, "O3": {"Vzz_1e21_V_per_m2": -14.4, "asymmetry": 0.79, "isotope": "17O", "quadrupole_coupling_size_MHz": 8.89, "highest_NQR_line_MHz": 2.43}, "N1": {"Vzz_1e21_V_per_m2": 8.02, "asymmetry": 0.38, "Vzz_axis": "along c", "isotope": "14N", "quadrupole_coupling_size_MHz": 3.97, "highest_NQR_line_MHz": 3.35}, "N2": {"Vzz_1e21_V_per_m2": -9.47, "asymmetry": 0.45, "Vzz_axis": "at 39° to its shortest bond (to C)", "isotope": "14N", "quadrupole_coupling_size_MHz": 4.68, "highest_NQR_line_MHz": 4.04}, "N3": {"Vzz_1e21_V_per_m2": -2.45, "asymmetry": 0.88, "Vzz_axis": "towards a neighbouring C", "isotope": "14N", "quadrupole_coupling_size_MHz": 1.21, "highest_NQR_line_MHz": 1.18}, "N4": {"Vzz_1e21_V_per_m2": -7.8, "asymmetry": 0.24, "Vzz_axis": "at 60° to its shortest bond (to C)", "isotope": "14N", "quadrupole_coupling_size_MHz": 3.86, "highest_NQR_line_MHz": 3.12}, "N5": {"Vzz_1e21_V_per_m2": -2.3, "asymmetry": 0.92, "Vzz_axis": "towards a neighbouring C", "isotope": "14N", "quadrupole_coupling_size_MHz": 1.14, "highest_NQR_line_MHz": 1.11}, "N6": {"Vzz_1e21_V_per_m2": -8.24, "asymmetry": 0.65, "Vzz_axis": "at 39° to its shortest bond (to C)", "isotope": "14N", "quadrupole_coupling_size_MHz": 4.07, "highest_NQR_line_MHz": 3.71}, "N7": {"Vzz_1e21_V_per_m2": -3.16, "asymmetry": 0.87, "Vzz_axis": "towards a neighbouring C", "isotope": "14N", "quadrupole_coupling_size_MHz": 1.56, "highest_NQR_line_MHz": 1.51}, "N8": {"Vzz_1e21_V_per_m2": -3.14, "asymmetry": 0.87, "Vzz_axis": "towards a neighbouring C", "isotope": "14N", "quadrupole_coupling_size_MHz": 1.55, "highest_NQR_line_MHz": 1.5}, "N9": {"Vzz_1e21_V_per_m2": 7.99, "asymmetry": 0.47, "Vzz_axis": "at 28° to its shortest bond (to C)", "isotope": "14N", "quadrupole_coupling_size_MHz": 3.95, "highest_NQR_line_MHz": 3.42}, "H1": {"Vzz_1e21_V_per_m2": 2.79, "asymmetry": 0.04, "isotope": "2H", "quadrupole_coupling_size_MHz": 0.193, "highest_NQR_line_MHz": 0.147}, "H2": {"Vzz_1e21_V_per_m2": 2.76, "asymmetry": 0.08, "isotope": "2H", "quadrupole_coupling_size_MHz": 0.19, "highest_NQR_line_MHz": 0.147}, "H3": {"Vzz_1e21_V_per_m2": 2.82, "asymmetry": 0.06, "isotope": "2H", "quadrupole_coupling_size_MHz": 0.195, "highest_NQR_line_MHz": 0.149}, "H4": {"Vzz_1e21_V_per_m2": 2.78, "asymmetry": 0.07, "isotope": "2H", "quadrupole_coupling_size_MHz": 0.192, "highest_NQR_line_MHz": 0.147}, "H5": {"Vzz_1e21_V_per_m2": 2.72, "asymmetry": 0.03, "isotope": "2H", "quadrupole_coupling_size_MHz": 0.188, "highest_NQR_line_MHz": 0.142}, "H6": {"Vzz_1e21_V_per_m2": 3.04, "asymmetry": 0.12, "isotope": "2H", "quadrupole_coupling_size_MHz": 0.21, "highest_NQR_line_MHz": 0.164}, "H7": {"Vzz_1e21_V_per_m2": 2.83, "asymmetry": 0.03, "isotope": "2H", "quadrupole_coupling_size_MHz": 0.196, "highest_NQR_line_MHz": 0.148}, "H8": {"Vzz_1e21_V_per_m2": 2.79, "asymmetry": 0.05, "isotope": "2H", "quadrupole_coupling_size_MHz": 0.193, "highest_NQR_line_MHz": 0.147}, "H9": {"Vzz_1e21_V_per_m2": 2.93, "asymmetry": 0.12, "isotope": "2H", "quadrupole_coupling_size_MHz": 0.203, "highest_NQR_line_MHz": 0.158}, "H10": {"Vzz_1e21_V_per_m2": 3.44, "asymmetry": 0.13, "isotope": "2H", "quadrupole_coupling_size_MHz": 0.238, "highest_NQR_line_MHz": 0.186}, "H11": {"Vzz_1e21_V_per_m2": 4.19, "asymmetry": 0.1, "isotope": "2H", "quadrupole_coupling_size_MHz": 0.29, "highest_NQR_line_MHz": 0.224}}}, "ground_state": {"method": "r²SCAN+rVV10", "program": "dft", "energy_above_hull_meV_per_atom": 258, "magnetic_order": "none"}, "notes_on_the_results": {"notes": ["By Löwdin's projections, N1's p orbital along the axis of Vzz holds 1.13 electrons, and the two across it 1.48 each on average; N2's p orbital along the axis of Vzz holds 1.55 electrons, and the two across it 1.10 each on average; N6's p orbital along the axis of Vzz holds 1.51 electrons, and the two across it 1.13 each on average. These counts move charge from anions to cations, so they compare only between sites with like neighbours, and to about 0.03 electron. In our tests such counts followed large changes of a gradient, but not always those of about 10%.", "Where the asymmetry is near 1, Vzz's sign and axis say little.", "The remaining notes are on the crystal's structure and ground state.", "Its volume ends 7% smaller than in the measured structure from which it began. The calculation leaves out thermal and zero-point expansion."]}, "run_times": {"this_property": ["r²SCAN+rVV10 single point with electric field gradients (72 atoms, 60 k-points): 60 s on 16 vCPUs (AMD EPYC).", "r²SCAN+rVV10 single point (72 atoms, 60 k-points): 94 s on 16 vCPUs (AMD EPYC).", "Together these used 41 vCPU-minutes."]}}